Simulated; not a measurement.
{"property": "capture of carriers at a defect's level", "host": "zinc-blende ZnTe", "formula": "ZnTe", "space_group": "F-43m", "defect": "Sb on a site of Zn", "symbol": "Sb_Zn", "level": "(+1/0)", "series": ["Capture at the levels of Sb_Zn in zinc-blende ZnTe", "Capture at the (+1/0) level of Sb_Zn in zinc-blende ZnTe, alone and with a neighbouring defect", "Capture at the (+1/0) level of defects on a site of Zn in zinc-blende ZnTe", "Capture at the (+1/0) level of Sb on a cation's site, in several hosts"], "method": "Every value is calculated by DFT, and not measured, in our plane-wave PAW DFT code. Each is under its method's name: the screened hybrid HSE06; DD-r²SCAN, which is r²SCAN with a share of 1/ε∞ = 0.127 of unscreened exact exchange; the middle-range hybrid HISS; or plain r²SCAN, whose gap is too narrow. The cell has 216 sites, on r²SCAN's lattice, with one mean-value k-point and smooth cutoffs centred on 330 eV (HSE06 and HISS) and 540 eV (DD-r²SCAN and r²SCAN). The defect's runs and the band edges take large frozen cores for Te. Each charge's start came from a search of many sites, shapes and spins in r²SCAN and HSE06. HSE06 relaxed those starts. To find two states that a downhill path joins, one charge's structure is then given the other charge and relaxed. Each method relaxed both states at those spins, and followed each along the line through the minima, with closed shells kept unpolarised. Lower electronic states were searched for at both minima's structures, and not at the other points. The points take a looser SCF tolerance than the default, which moved a test's energy by under 0.2 meV. Where the carrier leaves its orbital on the defect, the difference of the two curves is extended as a straight line. Levels have Kumagai and Oba's correction (Phys. Rev. B 89, 195205), and count from that method's own band edges. The ions beyond the cell are added, as a second vibration that a point charge displaces, to the relaxation energies, Huang–Rhys factors, light, barriers and cross-sections. Cross-sections follow Alkauskas, Yan and Van de Walle (Phys. Rev. B 90, 075202), on each method's anharmonic curves. All take HSE06's electron–phonon coupling with the bands within 26 meV of the edge, uncorrected for the cell's charge, and a point charge's Sommerfeld factor at HSE06's harmonic mean mass. That analysis is by our own code. There is no spin–orbit coupling, dispersion term, vibrational entropy or narrowing of the gap by vibrations.", "lab_check": {"result": "This kind missed most of the marks that were set before it was compared with measurements. Only its levels passed. The figures are HSE06's, mostly for Si, Ge and GaN, and no gate oxide or silicon nitride was checked.", "levels": "Passed in HSE06 and DD-r²SCAN, and missed in the other two. 55 of 57 were found, and missed by 0.13 eV on average (10% of the gap), and by up to 0.67. DD-r²SCAN's missed by 0.13, HISS's by 0.18 and r²SCAN's by 0.28. Differences within a host missed by 0.14 eV, which is 90% of their mean size, though those over 0.2 eV had the right sign in 93% of pairs. The only three in oxides (Ga₂O₃ and ZnO) were all about 0.4 eV too shallow (34 to 71% of their depth). HSE06's gaps of GaN and AlN are 8% too narrow, and the other hybrids' 5 to 16% too wide. Oxides' gaps may be further off.", "relaxation_energies": "Missed. 20 were too large by 0.17 eV on average (53% of the measured mean), as an offset and not a factor, and the other hybrids' were larger still. In GaN about 0.07 eV of that comes from how the measured ones are defined. Changes within a host were good to 28%, and those over 0.1 eV had the right sign in 96% of pairs. Ten phonon energies were 37% too low, largely as they leave out the ions beyond the cell.", "light": "Missed. All 16 energies were too low, by 0.45 eV on average (17%; DD-r²SCAN's missed by 12% and HISS's by 11%) and by up to 1.3 in ZnO, though changes over 0.2 eV within a host all had the right sign. Ten widths in GaN were within 11% on average, but their order was unreliable.", "cross_sections": "Missed badly. 30 of 44 got a value. The 16 that release under three times their relaxation energy were off by a median factor of 10, and by up to 10⁵. The other 14 were off by a median factor of about 6,000, and by up to 10¹⁰ or more, nearly all too low, as were all 7 at attractive centres.", "barriers": "Missed. The cross-sections' own had a value for only 11, which missed by 0.02 eV on average, or as much as their size. Of the 16 classical barriers on the curves, 8 were under 0.1 eV, and the rest were 0.12 to 2.3 eV. So a high barrier or a small cross-section here doesn't show that the real capture is slow."}, "known_error": "A random sample, of 69 levels of 25 defects, was repeated in HSE06 in a cell about twice as large, at one k-point. In gaps over 2 eV the levels moved by 0.3% of the gap on average, the relaxation energies by 1.5% of their mean and the barriers by 5% of theirs. In narrower gaps those were 1.3%, 7% and 27%, the last mostly in a few cases. Cross-sections typically moved under twofold, but at worst by over 10⁵ (in Ge). By the later, fuller set of those repeats, about one in nine distances between the minima, and one in seven Huang–Rhys factors, moved by 10% or more. Searching 26 crossings in all coordinates changed their barriers by about 20% of their mean, and lowered 5 by over 0.1 eV. In a small cell, VASP's HSE06 repeated 172 sums of the two relaxation energies to 0.3% of their mean in the wider gaps, and to 0.5% in the narrower. In one more it ended in another electronic state, and was 55% higher. A barrier that rests on an extended curve is rough. Searching 47 defects again, with three times the random moves, found a state that was over 0.1 eV lower at 5 of their 154 stable charges (3%), all in oxides.", "definitions": "Q is the mass-weighted distance along the straight line from the higher charge's minimum (x = 0) to the lower's (x = 1). A charge's relaxation energy is its energy at the other's structure above its own minimum. Its phonon energy is from the cell's curvature along Q about that minimum, and its Huang–Rhys factor counts the phonons in its relaxation. A barrier on the curves is the least classical energy at which the two states meet, with the carrier at its band's edge. Tunnelling or a crossing off the line can make a real activation energy far lower, and a repulsive centre's field adds to it. Marcus's is (released − λ)²/4λ, for the mean relaxation energy λ, where the two are within twofold. A capture is inverted if it releases more than the final charge's relaxation energy. Light's energies are vertical ones, between the level and that band's edge. They're given where they lie in the gap and both charges keep the carrier on the defect, and don't show that it glows. A width is at half height, for a Gaussian. It takes one vibration along the line for all those in the cell, and so is narrower than they would give wherever soft and stiff ones both take part. A cross-section is for direct capture by many phonons alone, into one final structure, and is the coefficient over √(3kT/m), with the density-of-states mass. It leaves out capture through excited or hydrogen-like states, other vibrations, Auger capture and light, so a real one can be far larger. The carrier is taken to be in its band, though many oxides trap holes by themselves. A host's atom between the sites, with an empty site beside it, has sometimes just swung aside by about 1 Å, with its bonds whole. A small v is a vacancy.", "notes_with_values_in_HSE06_unless_they_name_another_method": ["Some of these results are doubtful; see the notes after them."], "band_gap_eV": {"HSE06": 2.24, "DD-r²SCAN": 2.49, "HISS": 2.63, "r²SCAN": 1.8}, "level_above_valence_band_eV": {"HSE06": 1.36, "DD-r²SCAN": 1.39, "HISS": 1.49, "r²SCAN": 1.09}, "distance_between_the_minima_u½Å": {"HSE06": 11.43, "DD-r²SCAN": 11.05, "HISS": 10.29, "r²SCAN": 11.12}, "longest_move_of_an_atom_Å": {"HSE06": 0.86, "DD-r²SCAN": 0.84, "HISS": 0.78, "r²SCAN": 0.84}, "part_of_each_relaxation_energy_from_ions_beyond_the_cell_eV": 0.04, "states": [{"charge": 1, "net_spin_μB": 0, "structure_in_HSE06": "One Sb lies on a 4-fold site of Zn, with 4 Te at 2.93 to 2.94 Å.", "relaxation_energy_eV": {"HSE06": 0.65, "DD-r²SCAN": 0.68, "HISS": 0.73, "r²SCAN": 0.62}, "phonon_energy_meV": {"HSE06": 9, "DD-r²SCAN": 9, "HISS": 10, "r²SCAN": 9}, "Huang_Rhys_factor": {"HSE06": 71.0, "DD-r²SCAN": 72.0, "HISS": 73.0, "r²SCAN": 69.0}}, {"charge": 0, "net_spin_μB": 1, "structure_in_HSE06": "One Sb lies 0.88 Å from a 4-fold site of Zn, with 4 Te at 2.92 to 3.40 Å and 3 Zn at 3.72 to 3.73 Å.", "relaxation_energy_eV": {"HSE06": 0.76, "DD-r²SCAN": 0.78, "HISS": 0.79, "r²SCAN": 0.72}, "phonon_energy_meV": {"HSE06": 6, "DD-r²SCAN": 7, "HISS": 7, "r²SCAN": 6}, "Huang_Rhys_factor": {"HSE06": 120.0, "DD-r²SCAN": 120.0, "HISS": 110.0, "r²SCAN": 110.0}}], "electron_capture": {"reaction": "Sb_Zn(+1) + e⁻ → Sb_Zn(0)", "centre": "attractive", "energy_released_eV": {"HSE06": 0.89, "DD-r²SCAN": 1.1, "HISS": 1.15, "r²SCAN": 0.71}, "barrier_rests_on_an_extended_curve_in": "HSE06, DD-r²SCAN and HISS", "barrier_on_the_curves_eV": {"HSE06": 0.01, "DD-r²SCAN": 0.06, "HISS": 0.05, "r²SCAN": 0.0}, "Marcus's_barrier_eV": {"HSE06": 0.01, "DD-r²SCAN": 0.05, "HISS": 0.05, "r²SCAN": 0.0}, "emitted_light_eV": {"HSE06": 0.13, "DD-r²SCAN": 0.32, "HISS": 0.35}, "its_width_at_0_K_eV": {"DD-r²SCAN": 0.16, "HISS": 0.2}, "absorbed_light_that_frees_the_carrier_eV": {"HSE06": 1.54, "DD-r²SCAN": 1.78, "HISS": 1.87, "r²SCAN": 1.33}, "direct_multiphonon_cross_section_at_300_K_cm²": {"HSE06": 3e-13, "DD-r²SCAN": 5.7e-14, "HISS": 6.1e-14, "r²SCAN": 3.6e-13}, "its_range_among_the_hybrids_in_decades": 0.7, "in_HSE06": {"coupling_eV_per_u½Å": 0.011, "coupling_taken_at": "Sb_Zn(0)", "Sommerfeld_factor_at_300_K": 5.4, "coefficient_at_300_K_cm³_per_s": 1e-05, "cross_section_cm²": {"150 K": 6.6e-13, "450 K": 1.8e-13}, "its_activation_energy_near_300_K_eV": -0.03}}, "hole_capture": {"reaction": "Sb_Zn(0) + h⁺ → Sb_Zn(+1)", "centre": "neutral", "energy_released_eV": {"HSE06": 1.36, "DD-r²SCAN": 1.39, "HISS": 1.49, "r²SCAN": 1.09}, "barrier_on_the_curves_eV": {"HSE06": "not found, as the level stops moving", "DD-r²SCAN": "not found, as the level stops moving", "HISS": "not found, as the level stops moving", "r²SCAN": "not found, as the level stops moving"}, "Marcus's_barrier_eV": {"HSE06": 0.15, "DD-r²SCAN": 0.15, "HISS": 0.17, "r²SCAN": 0.07}, "emitted_light_eV": {"HSE06": 0.71, "DD-r²SCAN": 0.71, "HISS": 0.76, "r²SCAN": 0.47}, "its_width_at_0_K_eV": {"DD-r²SCAN": 0.09, "HISS": 0.11, "r²SCAN": 0.09}, "absorbed_light_that_frees_the_carrier_eV": {"HSE06": 2.12, "DD-r²SCAN": 2.17, "HISS": 2.28}, "no_cross_section": "The curves give none."}, "agreement_between_methods": {"the_level_lies": {"in the gap's upper half": "HSE06, DD-r²SCAN, HISS and r²SCAN"}, "the_electron's_capture_is": {"inverted": "HSE06, DD-r²SCAN and HISS", "not inverted": "r²SCAN"}, "the_hole's_capture_is": {"inverted": "HSE06, DD-r²SCAN, HISS and r²SCAN"}, "range_of_λ_among_the_hybrids_as_percent_of_its_mean": 7}, "atoms_in_HSE06": {"orbital_that_takes_the_carrier": "By Löwdin's projections at x = 0.5 and one k-point, which can make like atoms differ, it has 54% on Sb1 (mostly p) and 25% on Te1 (mostly p), and 2% on the half of the atoms that is furthest from the defect.", "bonds_and_near_distances_that_change_most_Å_from_+1_to_0": ["Te1–Sb1 2.927 → 3.398", "Zn1–Te1 2.680 → 2.615", "Zn2–Te1 2.680 → 2.615", "Zn3–Te1 2.680 → 2.615", "Te6–Zn3 2.634 → 2.668", "Te5–Zn3 2.634 → 2.668"], "columns": "atom | place at x = 0, in Å from the defect's middle | move to x = 1, in Å | moments at x = 0 and 1, in μB | Bader charges likewise", "nearest_atoms": ["Sb1 | 0.00 0.00 0.00 | 0.49 -0.49 0.50 | 0.00 0.56 | 0.69 0.48", "Te1 | -1.69 1.69 -1.69 | 0.22 -0.22 0.22 | 0.00 0.15 | -0.57 -0.60", "Te2 | -1.72 -1.69 1.69 | -0.13 -0.04 0.04 | 0.00 0.02 | -0.58 -0.61", "Te3 | 1.68 1.72 1.69 | 0.04 0.12 0.04 | 0.00 0.02 | -0.58 -0.61", "Te4 | 1.69 -1.69 -1.72 | 0.04 -0.04 -0.12 | 0.00 0.02 | -0.58 -0.61", "Zn1 | 0.03 3.14 -3.14 | -0.10 -0.11 0.11 | 0.00 0.01 | 0.64 0.64", "Zn2 | -3.14 -0.04 -3.14 | 0.11 0.10 0.11 | 0.00 0.01 | 0.64 0.64", "Zn3 | -3.14 3.14 0.04 | 0.11 -0.11 -0.10 | 0.00 0.01 | 0.64 0.64", "Te5 | -1.54 4.61 1.52 | -0.02 0.00 -0.02 | 0.00 0.00 | -0.64 -0.64", "Te6 | -4.62 1.54 1.52 | 0.00 0.02 -0.02 | 0.00 0.00 | -0.64 -0.64"]}, "curves_in_HSE06": {"columns": "x | Q in u½Å | the cell's energy in eV above its own minimum, of Sb_Zn(+1) | of Sb_Zn(0). Brackets mark a point that the curve leaves out, as one charge's electrons are changing their state there or before it, and a dash one that wasn't obtained.", "points": ["-1.29 | -14.71 | 2.666 | –", "-0.98 | -11.25 | 1.433 | –", "-0.67 | -7.61 | 0.618 | –", "-0.34 | -3.93 | 0.157 | (0.673)", "0.00 | 0.00 | 0.000 | 0.724", "0.12 | 1.43 | 0.019 | 0.532", "0.25 | 2.86 | 0.073 | 0.373", "0.38 | 4.28 | 0.156 | 0.246", "0.50 | 5.71 | 0.259 | 0.150", "0.62 | 7.14 | 0.372 | 0.081", "0.75 | 8.57 | 0.477 | 0.035", "0.88 | 10.00 | 0.559 | 0.009", "1.00 | 11.43 | 0.618 | 0.000", "1.35 | 15.43 | 0.760 | 0.089", "1.70 | 19.43 | 1.063 | 0.434", "2.05 | 23.43 | (1.618) | 1.094", "2.40 | 27.43 | (2.409) | 2.022"]}, "host_crystal": {"primitive_cell_Å": ["3.0570 -3.0570 0.0000", "-3.0570 0.0000 -3.0570", "3.0570 3.0570 0.0000"], "supercell_matrix": [[-3, -6, -3], [-3, 0, 3], [-3, 0, -3]], "nearest_image_Å": 18.3, "means_over_directions_in_r²SCAN": {"optical_permittivity": 7.84, "static_permittivity": 10.5, "mean_longitudinal_optical_phonon_meV": 25}, "masses_of_one_band_and_valley_in_HSE06": {"electron": {"density_of_states": 0.12, "harmonic_mean": 0.12}, "hole": {"density_of_states": 0.73, "harmonic_mean": 0.23}}}, "notes_on_the_results": {"notes_with_values_in_HSE06_unless_they_name_another_method": ["In HSE06, DD-r²SCAN, HISS and r²SCAN the level stops moving along the line before it reaches the valence band. An excited state, which an extended curve may follow, or other motions could still take it there, so this doesn't show that holes are captured slowly.", "In HSE06, DD-r²SCAN, HISS and r²SCAN an atom moves by over 0.6 Å, so one straight vibration describes the change only roughly."]}, "run_times": ["HSE06 relaxation and search for lower electronic states in our DFT code, 3 runs (216 atoms): 33 to 37 s each on one H100.", "HSE06 in our DFT code: both charges' relaxations, the points of both curves, and the searches for lower electronic states (216 atoms): 476 s on one H100.", "HSE06 relaxation of the perfect supercell, and band edges in the primitive cell, in our DFT code (216 atoms): 14 s on one H100.", "HSE06 electron–phonon couplings with the band edges in our DFT code (216 atoms): 257 s on one H100.", "DD-r²SCAN in our DFT code: both charges' relaxations, the points of both curves, and the searches for lower electronic states (216 atoms): 1,247 s on one H100.", "DD-r²SCAN relaxation of the perfect supercell, and band edges in the primitive cell, in our DFT code (216 atoms): 34 s on one H100.", "HISS in our DFT code: both charges' relaxations, the points of both curves, and the searches for lower electronic states (216 atoms): 491 s on one H100.", "HISS relaxation of the perfect supercell, and band edges in the primitive cell, in our DFT code (216 atoms): 26 s on one H100.", "r²SCAN in our DFT code: both charges' relaxations, the points of both curves, and the searches for lower electronic states (216 atoms): 6,770 s on 32 vCPUs (AMD EPYC 9755).", "r²SCAN relaxation of the perfect supercell, and band edges in the primitive cell, in our DFT code (216 atoms): 102 s on 32 vCPUs (AMD EPYC 9755)."]}